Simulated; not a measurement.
{"formula": "VCoNi2", "space_group": "Amm2", "property": "orbital make-up of the electronic states", "method": {"name": "r²SCAN, with Löwdin's projections of the states", "program": "our DFT code", "known_error": "In our tests on 61 crystals, our DFT code and VASP agreed within 0.05 eV on a centre and 1 point on a share nine times in ten, but another choice of orbitals often changes a share by 10 to 60% of itself, and typically moves a centre by 0.1 eV, or by 0.3 for an early metal's d and 0.7 for a metal's p."}, "notes": ["Our DFT code projects the states on free atoms' orbitals, made orthogonal by Löwdin's method, and our own script averages over energy, so counts and shares are approximate.", "A shell's centre is the mean energy of the middle 80% of its filled states, over all its element's atoms, and its marks are the means around their 10% and 90% points. Its count includes its share of the bonds, so a formally empty shell has one too.", "Energies are from the Fermi level, and states are counted down to −12 eV, or −17 for V 3d. A shell may have gaps between its marks, so its centre is a mean and needn't be a level. Weight in a distant band can pull a mark far out, and the centre too.", "Densities of states are of both spins, and are converged to about 5%, except beside narrow peaks and in dips. Those at the Fermi level are averaged over about 0.1 eV, so beside a steep edge they take in its tail.", "The rest of the states lies in shells that aren't named, such as most elements' outer s, or in no orbital, as between the atoms. Most metals' empty p shells aren't projected on, so their neighbours' counts and shares take in part of that weight.", "The remaining notes are on the crystal's structure and ground state.", "r²SCAN puts the magnetic metals Cr, Fe and Co too low in energy beside many of their compounds, so one that has been made can seem unstable, most of all where that element is among its competing phases.", "r²SCAN can give a metal moments that are too large, or that the real one lacks, and can choose the wrong order."], "structure": {"cell": {"a": 4.06, "b": 4.999, "c": 8.59}, "sites": [["V", "2a", 0, 0, 0], ["V", "2b", 0.5, 0, 0.3282], ["Co", "4d", 0, 0.2461, 0.7471], ["Ni", "2a", 0, 0, 0.4997], ["Ni", "2b", 0.5, 0, 0.8295], ["Ni", "4e", 0.5, 0.247, 0.581]], "relaxed_in": "r²SCAN", "starting_structure": "a guess, made by putting other elements into another crystal's structure, and relaxing or resizing it with learned potentials"}, "values": {"filled_shells": {"V 3d": {"electrons_per_atom": 4.0, "centre_eV": -2.66, "lower_mark_eV": -4.9, "upper_mark_eV": -0.6}, "Co 3d": {"electrons_per_atom": 7.8, "centre_eV": -2.55, "lower_mark_eV": -4.5, "upper_mark_eV": -0.9}, "Ni 3d": {"electrons_per_atom": 8.8, "centre_eV": -2.58, "lower_mark_eV": -4.4, "upper_mark_eV": -1.1}}, "states_at_the_fermi_level_per_eV_per_atom": 0.68, "mean_states_per_eV_per_atom_in_ranges_from_the_fermi_level": {"−1.5 to 0 eV": 1.19, "−0.3 to 0 eV": 0.56, "0 to 0.3 eV": 0.83, "0 to 1.5 eV": 1.32}, "shares_at_the_fermi_level_percent": {"V 3d": 37, "Ni 3d": 33, "Co 3d": 20, "the rest": 10}, "states_at_the_fermi_level_per_eV_per_atom_of_its_element": {"V 3d": 1.0, "Co 3d": 0.54, "Ni 3d": 0.45}}, "ground_state": {"method": "r²SCAN", "program": "our DFT code", "energy_above_hull_meV_per_atom": 23, "magnetic_order": "antiferromagnetic"}, "notes_on_the_results": {"notes": ["Within 1.5 eV of the Fermi level the density of states, per eV and atom and averaged over about 0.1 eV, is highest (2.12) at −1.35 eV. Within 1.5 eV of the Fermi level it is lowest (0.44) at −0.25 eV."]}, "run_times": {"this_property": ["Our DFT code, r²SCAN single point with density of states (16 atoms, 252 k-points, 1,664-point k-mesh for the density of states, spin-polarised): 2.8 min on 16 vCPUs (AMD EPYC)."]}}